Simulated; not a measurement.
{"formula": "FrAm(SO4)2", "space_group": "P-1", "property": "band gap", "method": {"name": "HSE06, without phonons or spin–orbit coupling", "program": "our DFT code", "known_error": "We have no test on such magnets, and in our tests on four magnetic dioxides of actinides HSE06 missed the measured gap by 0.3 eV on average."}, "notes": ["With americium this gap may depend on the code: in our one test, of its diiodide, VASP's was 0.4 eV narrower than our DFT code's.", "HSE06 with spin–orbit coupling isn't set up here for magnets.", "Spin–orbit coupling, which is left out, splits a partly filled f shell, and may change this gap markedly.", "Coordinates of k are in the reciprocal axes of the conventional cell.", "The remaining notes are on the crystal's structure and ground state.", "Nearly all the compounds of Am and Fr from which the hull is built are copies of like elements' compounds, so a missing competing phase is likelier than usual.", "A partly filled 5f shell has several states in r²SCAN, and a calculation can end in one that is up to 0.1 eV per atom above the lowest, with another gap and another ranking of the magnetic orders. An order of the 5f electrons can distort a crystal far more here than it really does: in our tests it strained a cubic one by 3.5%. In our tests against measurement, r²SCAN bound trivalent americium too weakly, by about 0.8 eV for each Am atom, and tetravalent by 0.4. So it can make americium divalent where it really isn't.", "The ground state's moments on americium are the spins alone, without the orbital moments that spin–orbit coupling brings. In trivalent americium, the usual kind, the orbital moment cancels the spin, so americium may really have no moment.", "r²SCAN puts the filled 5f levels of americium too high and the empty ones too low, so the real gap may be much wider than r²SCAN's, as it was by 1.5 to 2 eV in our tests of three dioxides.", "The ground state's two gaps alone don't show whether spin–orbit coupling has inverted the bands.", "r²SCAN can choose the wrong magnetic order, or give one to a crystal that really has none."], "caution": "The crystal's structure or ground state is in some doubt; see the notes after the results.", "structure": {"cell": {"a": 5.227, "b": 5.317, "c": 9.126, "alpha": 90.33, "beta": 90.28, "gamma": 117.83}, "sites": [["Fr", "1a", 0, 0, 0], ["Am", "1b", 0, 0, 0.5], ["S", "2i", 0.3483, 0.6601, 0.2847], ["O", "2i", 0.123, 0.3847, 0.3432], ["O", "2i", 0.3029, 0.8943, 0.349], ["O", "2i", 0.3337, 0.6606, 0.1259], ["O", "2i", 0.3626, 0.299, 0.6652]], "relaxed_in": "r²SCAN", "starting_structure": "a guess, made by putting other elements into another crystal's structure, with its cell estimated from like compounds, by learned potentials and a fit to DFT's volumes"}, "values": {"band_gap_eV": 3.41, "gap_type": "direct", "valence_top_at": "zone-boundary point k = (0.5, 0, −0.5)", "conduction_bottom_at": "zone-boundary point k = (0.5, 0, −0.5)", "least_direct_gap_eV": 3.41, "band_gap_with_spin_orbit_eV": null}, "ground_state": {"method": "r²SCAN", "program": "our DFT code", "energy_above_hull_meV_per_atom": 0, "band_gap_eV": 0.72, "band_gap_with_spin_orbit_eV": 0.5, "magnetic_order": "ferromagnetic", "kind_of_order_is_decided_in_this_method": false}, "notes_on_the_results": {"notes": ["Both edges belong to the majority spin.", "The remaining notes are on the crystal's structure and ground state.", "The crystal's relaxation began in space group P-3 with 12 atoms in the primitive cell, and didn't keep that symmetry.", "The magnetic order is undecided, since the lowest states are too close to rank with confidence."]}, "run_times": {"this_property": ["Our DFT code, HSE06 single point with band energies, 2 runs (12 atoms, 32 k-points, bands at 5 k-points, spin-polarised): 4.1 to 12 min each on 16 vCPUs.", "Our DFT code, PBEsol+U single point, 2 runs (12 atoms, 12 k-points, spin-polarised): 16 to 22 s each on 4 vCPUs (Intel Xeon).", "Our DFT code, PBEsol+U search for the lowest filling of the orbitals (12 atoms, 12 k-points, spin-polarised, light settings): 33 s on 4 vCPUs (Intel Xeon).", "Together these used 4.4 vCPU-hours."]}}